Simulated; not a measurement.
{"formula": "AgInSiSe4", "space_group": "I-4", "property": "band gap", "method": {"name": "HSE06, without phonons or spin–orbit coupling, but for the values that name the coupling", "program": "dft", "known_error": "In our tests on 80 compounds of Cu or Ag, HSE06 missed the measured gap by 0.35 eV on average, and was usually too narrow."}, "notes": ["Coordinates of k are in the reciprocal axes of the conventional cell."], "structure": {"cell": {"a": 5.755, "c": 10.716}, "sites": [["Ag", "2a", 0, 0, 0], ["In", "2c", 0, 0.5, 0.25], ["Si", "2b", 0, 0, 0.5], ["Se", "8g", 0.1952, 0.2497, 0.6287]], "relaxed_in": "r²SCAN+rVV10", "starting_structure": "a calculated one, made by putting other elements into a structure from the Materials Project or the Crystallography Open Database and relaxing it with the learned potential PET-OMat"}, "values": {"band_gap_eV": 2.26, "gap_type": "direct", "valence_top_at": "Γ", "conduction_bottom_at": "Γ", "least_direct_gap_eV": 2.26, "band_gap_with_spin_orbit_eV": 2.25}, "ground_state": {"method": "r²SCAN+rVV10", "program": "dft", "energy_above_hull_meV_per_atom": 0, "band_gap_eV": 1.69, "magnetic_order": "none"}, "notes_on_the_results": {"notes": ["The valence bands are as high at a point near k = (0.05, 0.6, 0), to within 0.01 eV.", "The gap with spin–orbit coupling is HSE06's, less the 0.01 eV that the coupling takes from the gap in r²SCAN on this structure."]}, "run_times": {"this_property": ["HSE06 single point with band energies (7 atoms, 4×4×4 k-mesh, bands at 1 k-point): 17 s on 16 vCPUs (AMD EPYC).", "r²SCAN single point, 2 runs (7 atoms): 9 s (4×4×4 k-mesh) and 18 s (245 k-points) on 4 vCPUs (AMD EPYC).", "r²SCAN single point with band energies, 2 runs (7 atoms, 4×4×4 k-mesh): 12 s (bands at 13 k-points) and 17 s (bands at 63 k-points) on 4 vCPUs (AMD EPYC).", "r²SCAN+SOC single point with band energies (7 atoms, 4×4×4 k-mesh, with a search for the band edges over many further k-points): 23 s on 16 vCPUs (AMD EPYC).", "Together these used 14 vCPU-minutes.", "Of these, the runs added for a study of the band edges with spin–orbit coupling (methods run: r²SCAN, r²SCAN+SOC) used 9.9 vCPU-minutes.", "A calculation may also rest on runs that weren't added for it."]}}